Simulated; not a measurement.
{"series": "Ions by the loss of Me from SiMe(NH2)ₙ, in the gas", "what_changes": "the number of NH2 ligands, n", "about": "These values are gathered from the members' own records, and the series may have further members that aren't given here. A pair of members is compared in the methods that have both. The methods disagree on it if two put it in opposite orders, each by more than any stated margin, and it's otherwise too close to tell if one is within that margin. Signs are counted likewise. A percentage is null where the mean size is within the margin. Agreement between methods doesn't show that they're right.", "quantities": [{"quantity": "the threshold at 0 K of dissociative attachment, with the electron on what is lost, in eV", "methods_and_checks": ["A threshold is the least energy that an electron has to bring for the parts at rest, with no barrier or resonance calculated, and a negative one means that the step gives out energy. Single points in PySCF, in a triple-zeta basis with diffuse functions (quadruple zeta for CCSD(T)), on ωB97X-D3(BJ) structures, with a shared spin–orbit shift and, unless the value is vertical, zero-point energy. A member may never have been made. Each ion has the lowest form that any start reached. Other isomers weren't searched for, and may lie lower. Thresholds of attachment aren't checked against measurements."], "members": [{"member": "e⁻ + SiMe → Si + CH3⁻", "ωB97M-V": 2.98, "PBE0-D3(BJ)": 3.04, "r²SCAN-D4": 2.95, "B2GP-PLYP-D3(BJ)": 2.94, "CCSD(T)": 2.88}, {"member": "e⁻ + SiMe(NH2) → Si(NH2) + CH3⁻", "ωB97M-V": 3.12, "PBE0-D3(BJ)": 3.09, "r²SCAN-D4": 2.98, "B2GP-PLYP-D3(BJ)": 3.07, "CCSD(T)": 3.04}, {"member": "e⁻ + SiMe(NH2)2 → Si(NH2)2 + CH3⁻", "ωB97M-V": 1.47, "PBE0-D3(BJ)": 1.84, "r²SCAN-D4": 1.84, "B2GP-PLYP-D3(BJ)": 1.67, "CCSD(T)": 1.54}, {"member": "e⁻ + SiMe(NH2)3 → Si(NH2)3 + CH3⁻", "ωB97M-V": 4.04, "PBE0-D3(BJ)": 3.92, "r²SCAN-D4": 3.8, "B2GP-PLYP-D3(BJ)": 3.98, "CCSD(T)": 3.98}], "agreement": {"margin": 0.05, "all methods": {"on_each_member's_sign": {"agree": 4, "disagree": 0}, "on_each_pair's_order": {"agree": 5, "disagree": 0, "too_close_to_tell": 1}}, "PBE0-D3(BJ) against ωB97M-V": {"on_each_member's_sign": {"agree": 4, "disagree": 0}, "on_each_pair's_order": {"agree": 5, "disagree": 0, "too_close_to_tell": 1}, "mean_difference": 0.07, "mean_absolute_difference_as_percent_of_the_mean_size": 5.0, "mean_absolute_difference_in_changes_between_members_as_percent_of_their_mean_size": 19.9}, "r²SCAN-D4 against ωB97M-V": {"on_each_member's_sign": {"agree": 4, "disagree": 0}, "on_each_pair's_order": {"agree": 5, "disagree": 0, "too_close_to_tell": 1}, "mean_difference": -0.01, "mean_absolute_difference_as_percent_of_the_mean_size": 6.7, "mean_absolute_difference_in_changes_between_members_as_percent_of_their_mean_size": 24.7}, "B2GP-PLYP-D3(BJ) against ωB97M-V": {"on_each_member's_sign": {"agree": 4, "disagree": 0}, "on_each_pair's_order": {"agree": 6, "disagree": 0}, "mean_difference": 0.0125, "mean_absolute_difference_as_percent_of_the_mean_size": 3.0, "mean_absolute_difference_in_changes_between_members_as_percent_of_their_mean_size": 10.1}, "CCSD(T) against ωB97M-V": {"on_each_member's_sign": {"agree": 4, "disagree": 0}, "on_each_pair's_order": {"agree": 6, "disagree": 0}, "mean_difference": -0.0425, "mean_absolute_difference_as_percent_of_the_mean_size": 2.7, "mean_absolute_difference_in_changes_between_members_as_percent_of_their_mean_size": 6.8}}}, {"quantity": "the threshold at 0 K of dissociative ionisation, in eV", "methods_and_checks": ["A threshold is the least energy that an electron has to bring for the parts at rest, with no barrier or resonance calculated, and a negative one means that the step gives out energy. Single points in PySCF, in a triple-zeta basis with diffuse functions (quadruple zeta for CCSD(T)), on ωB97X-D3(BJ) structures, with a shared spin–orbit shift and, unless the value is vertical, zero-point energy. A member may never have been made. Each ion has the lowest form that any start reached. Other isomers weren't searched for, and may lie lower. The check that follows covers only the members that are marked as within it. On 16 measured thresholds of dissociative ionisation (of halomethanes, three hydrides and three carbonyls), ωB97M-V is off by a mean of 0.25 eV (2.1%), which passes the limit of 3% that was set beforehand, as do its trends."], "members": [{"member": "e⁻ + SiMe → Si⁺ + CH3 + 2 e⁻", "ωB97M-V": 10.92, "PBE0-D3(BJ)": 11.16, "r²SCAN-D4": 11.12, "B2GP-PLYP-D3(BJ)": 10.89, "CCSD(T)": 11.04}, {"member": "e⁻ + SiMe(NH2) → Si(NH2)⁺ + CH3 + 2 e⁻", "ωB97M-V": 9.81, "PBE0-D3(BJ)": 9.98, "r²SCAN-D4": 9.88, "B2GP-PLYP-D3(BJ)": 9.81, "CCSD(T)": 9.92}, {"member": "e⁻ + SiMe(NH2)2 → Si(NH2)2⁺ + CH3 + 2 e⁻", "ωB97M-V": 9.8, "PBE0-D3(BJ)": 9.85, "r²SCAN-D4": 9.68, "B2GP-PLYP-D3(BJ)": 9.75, "CCSD(T)": 9.87}, {"member": "e⁻ + SiMe(NH2)3 → Si(NH2)3⁺ + CH3 + 2 e⁻", "ωB97M-V": 9.32, "PBE0-D3(BJ)": 9.27, "r²SCAN-D4": 9.13, "B2GP-PLYP-D3(BJ)": 9.23, "CCSD(T)": 9.37}], "agreement": {"margin": 0.05, "all methods": {"on_each_member's_sign": {"agree": 4, "disagree": 0}, "on_each_pair's_order": {"agree": 5, "disagree": 0, "too_close_to_tell": 1}}, "PBE0-D3(BJ) against ωB97M-V": {"on_each_member's_sign": {"agree": 4, "disagree": 0}, "on_each_pair's_order": {"agree": 5, "disagree": 0, "too_close_to_tell": 1}, "mean_difference": 0.102, "mean_absolute_difference_as_percent_of_the_mean_size": 1.3, "mean_absolute_difference_in_changes_between_members_as_percent_of_their_mean_size": 20.6}, "r²SCAN-D4 against ωB97M-V": {"on_each_member's_sign": {"agree": 4, "disagree": 0}, "on_each_pair's_order": {"agree": 5, "disagree": 0, "too_close_to_tell": 1}, "mean_difference": -0.01, "mean_absolute_difference_as_percent_of_the_mean_size": 1.5, "mean_absolute_difference_in_changes_between_members_as_percent_of_their_mean_size": 28.3}, "B2GP-PLYP-D3(BJ) against ωB97M-V": {"on_each_member's_sign": {"agree": 4, "disagree": 0}, "on_each_pair's_order": {"agree": 5, "disagree": 0, "too_close_to_tell": 1}, "mean_difference": -0.0425, "mean_absolute_difference_as_percent_of_the_mean_size": 0.4, "mean_absolute_difference_in_changes_between_members_as_percent_of_their_mean_size": 6.0}, "CCSD(T) against ωB97M-V": {"on_each_member's_sign": {"agree": 4, "disagree": 0}, "on_each_pair's_order": {"agree": 5, "disagree": 0, "too_close_to_tell": 1}, "mean_difference": 0.0875, "mean_absolute_difference_as_percent_of_the_mean_size": 0.9, "mean_absolute_difference_in_changes_between_members_as_percent_of_their_mean_size": 5.2}}}, {"quantity": "the threshold at 0 K of dissociative attachment, with the electron on what remains, in eV", "methods_and_checks": ["A threshold is the least energy that an electron has to bring for the parts at rest, with no barrier or resonance calculated, and a negative one means that the step gives out energy. Single points in PySCF, in a triple-zeta basis with diffuse functions (quadruple zeta for CCSD(T)), on ωB97X-D3(BJ) structures, with a shared spin–orbit shift and, unless the value is vertical, zero-point energy. A member may never have been made. Each ion has the lowest form that any start reached. Other isomers weren't searched for, and may lie lower. Thresholds of attachment aren't checked against measurements."], "members": [{"member": "e⁻ + SiMe → Si⁻ + CH3", "ωB97M-V": 1.75, "PBE0-D3(BJ)": 1.52, "r²SCAN-D4": 1.3, "B2GP-PLYP-D3(BJ)": 1.64, "CCSD(T)": 1.52}, {"member": "e⁻ + SiMe(NH2) → Si(NH2)⁻ + CH3", "note": "The singlet of Si(NH2)⁻ lies too close to its triplet to be sure of its spin.", "ωB97M-V": 3.25, "PBE0-D3(BJ)": 2.91, "r²SCAN-D4": 2.69, "B2GP-PLYP-D3(BJ)": 3.07, "CCSD(T)": 3.06}, {"member": "e⁻ + SiMe(NH2)3 → Si(NH2)3⁻ + CH3", "ωB97M-V": 3.28, "PBE0-D3(BJ)": 3.25, "r²SCAN-D4": 3.12, "B2GP-PLYP-D3(BJ)": 3.26, "CCSD(T)": 3.22}], "agreement": {"margin": 0.05, "all methods": {"on_each_member's_sign": {"agree": 3, "disagree": 0}, "on_each_pair's_order": {"agree": 2, "disagree": 0, "too_close_to_tell": 1}}, "PBE0-D3(BJ) against ωB97M-V": {"on_each_member's_sign": {"agree": 3, "disagree": 0}, "on_each_pair's_order": {"agree": 2, "disagree": 0, "too_close_to_tell": 1}, "mean_difference": -0.2, "mean_absolute_difference_as_percent_of_the_mean_size": 7.2, "mean_absolute_difference_in_changes_between_members_as_percent_of_their_mean_size": 20.3}, "r²SCAN-D4 against ωB97M-V": {"on_each_member's_sign": {"agree": 3, "disagree": 0}, "on_each_pair's_order": {"agree": 2, "disagree": 0, "too_close_to_tell": 1}, "mean_difference": -0.39, "mean_absolute_difference_as_percent_of_the_mean_size": 14.1, "mean_absolute_difference_in_changes_between_members_as_percent_of_their_mean_size": 26.1}, "B2GP-PLYP-D3(BJ) against ωB97M-V": {"on_each_member's_sign": {"agree": 3, "disagree": 0}, "on_each_pair's_order": {"agree": 2, "disagree": 0, "too_close_to_tell": 1}, "mean_difference": -0.103, "mean_absolute_difference_as_percent_of_the_mean_size": 3.7, "mean_absolute_difference_in_changes_between_members_as_percent_of_their_mean_size": 10.5}, "CCSD(T) against ωB97M-V": {"on_each_member's_sign": {"agree": 3, "disagree": 0}, "on_each_pair's_order": {"agree": 2, "disagree": 0, "too_close_to_tell": 1}, "mean_difference": -0.16, "mean_absolute_difference_as_percent_of_the_mean_size": 5.8, "mean_absolute_difference_in_changes_between_members_as_percent_of_their_mean_size": 11.1}}}]}